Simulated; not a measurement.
{"formula": "Sc11In9Ga4", "space_group": "Cmmm", "property": "magnetic ground state among collinear orders", "method": {"name": "r²SCAN", "program": "dft", "known_error": "On metals with no moment on V to Ni or in an f shell in our tests, it told rightly whether a magnet has a net moment or is an antiferromagnet in 4 of 7, gave moments to 7 of 18 that have no magnetic order, and made weak magnets' moments several times too large. Its competing phases and elements may have used any of our builds. Put on one zero, their energies agreed within 0.13 meV per atom in nine of ten, but about one magnetic run in fifty ended in another state."}, "notes": ["The moments are spins alone, and a site's is that within a sphere whose radius is about 0.4 of its atom's shortest bond.", "A label such as Sc3 counts that element's sites, in the structure's order.", "r²SCAN can give a metal moments that are too large, or that the real one lacks, and can choose the wrong order."], "caution": "Some of these results are doubtful; see the notes after them.", "structure": {"cell": {"a": 13.908, "b": 21.372, "c": 3.419}, "sites": [["Sc", "2a", 0, 0, 0], ["Sc", "4g", 0.3029, 0, 0], ["Sc", "4i", 0, 0.1629, 0], ["Sc", "4i", 0, 0.3733, 0], ["Sc", "8p", 0.2305, 0.176, 0], ["In", "2c", 0.5, 0, 0.5], ["In", "8q", 0.1072, 0.2659, 0.5], ["In", "8q", 0.1396, 0.0745, 0.5], ["Ga", "8q", 0.1563, 0.3992, 0.5]], "relaxed_in": "r²SCAN", "starting_structure": "a calculated one from the Alexandria database"}, "values": {"magnetic_order": "antiferromagnetic", "kind_of_order_is_decided_in_this_method": true, "net_moment_μB_per_formula_unit": 0.0, "site_moments_μB": {"Sc3": [0.46, -0.46], "Sc5": [0.15, -0.15]}, "list_of_orders": [{"order": "spins opposed in none of the Sc3–Sc3 pairs at 3.42 Å and all at 6.96 Å (0.5 μB on only 1/3 of the Sc)", "energy_meV_per_magnetic_atom": -11.1}, {"order": "another order (0.5 μB on only 1/3 of the Sc)", "energy_meV_per_magnetic_atom": -10.4}, {"order": "spins opposed in none of the Sc3–Sc3 pairs at 3.42 Å and all at 6.96 Å (0.4 μB on only 1/3 of the Sc)", "energy_meV_per_magnetic_atom": -6.8}, {"order": "parallel spins (0.5 μB on only 1/3 of the Sc)", "energy_meV_per_magnetic_atom": 0}]}, "ground_state": {"method": "r²SCAN", "program": "dft", "energy_above_hull_meV_per_atom": 39}, "notes_on_the_results": {"notes": ["By their coarse meshes of k-points, the list's energies can be several meV off.", "Started from a learned potential's guess instead, DFT relaxes the crystal into another form, with space group Cmmm and 21.51 Å³ per atom, which is 9 meV per atom lower, and which the energy above the hull doesn't count. That form is antiferromagnetic, with moments of up to 0.41 μB within atomic spheres.", "Spins are parallel out to 6.84 Å, and opposed in all of the Sc3–Sc3 pairs at 6.96 Å and in all at 7.76 Å. That leaves out the Sc atoms with smaller moments. The spins form alternating (110) layers, 3.8 to 7.9 Å apart.", "This is the lowest state found from 15 collinear starts. The list's distances and energies, per magnetic atom, are from rougher runs with fewer k-points, on the structure relaxed from parallel spins. The order that ends lowest has all of Sc5–Sc5 at 3.21 Å, none of Sc3–Sc3 at 3.42 Å, none of Sc5–Sc5 at 3.42 Å and all of Sc3–Sc3 at 6.96 Å opposed. With the full k-points, and relaxed only where that promised a gain, this state lies 11.5 meV per magnetic atom below parallel spins. Relaxing this order promised next to no gain, so its structure is the one to which the parallel start relaxed. The list leaves out further states, from −6.5 up. The atoms that count as magnetic here are 2/11 of the Sc."]}}